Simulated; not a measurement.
{"formula": "LaAuOSe", "space_group": "P2_1", "property": "relaxed structure and formation energy", "method": {"name": "r²SCAN+rVV10", "program": "dft"}, "notes": ["A learned potential took the relaxation's first steps, and DFT finished it. No distortion of lower symmetry was looked for, except any that an order of spins or orbitals brings, so the crystal may be unstable against one.", "The values with spin–orbit coupling rest on a further run, with no atom moved. All the others leave it out.", "The hull is built from a list of measured and predicted phases of these elements, in the same method. Most of those were relaxed by a learned potential and then loosely by DFT, which in a few left the potential's cell as it was.", "In our tests the cohesive energies of 22 transition metals missed by 0.4 eV per atom on average, and a compound carries its elements' errors in proportion.", "A label such as La1 counts that element's sites, in the structure's order.", "The formation energy is relative to double hcp La, fcc Au, O₂ molecules and trigonal Se.", "In our tests on compounds of Rh, Ir, Pd, Pt or Au with oxygen or a halogen, the gap in r²SCAN+rVV10 was typically 30 to 50% narrower than HSE06's, which may itself be too wide."], "caution": "Some of these results are doubtful; see the notes after them.", "values": {"formation_energy_eV_per_atom": -2.094, "energy_above_hull_meV_per_atom": 92, "cohesive_energy_eV_per_atom": 5.49, "band_gap_eV": 1.59, "gap_is_direct": true, "least_direct_gap_eV": 1.59, "density_g_per_cm3": 8.16, "volume_Å3_per_atom": 21.91, "magnetic_order": "none", "formation_energy_with_spin_orbit_eV_per_atom": -2.087, "band_gap_with_spin_orbit_eV": 1.54, "least_direct_gap_with_spin_orbit_eV": 1.56, "dimensions_of_bonding": 3, "is_polar": true, "nearest_neighbours_Å": {"La–O": 2.38, "Au–Se": 2.4}, "neighbours": {"La1 and La2": "4 O at 2.38 to 2.41 Å, 1 Au at 3.18 to 3.26 Å and 3 Se at 3.20 to 3.49 Å [1 more Se at 3.80 to 3.90 Å]", "Au1": "2 Se at 2.40 and 2.58 Å, 2 Au at 2.74 and 2.97 Å and 2 La at 3.18 and 3.26 Å", "Au2": "2 Se at 2.47 and 2.48 Å (149° apart) and 2 Au at 2.74 and 2.97 Å [1 more Se at 3.59 Å]", "O1 and O2": "4 La at 2.38 to 2.41 Å", "Se1": "2 Au at 2.40 and 2.47 Å (101° apart) and 2 La at 3.20 and 3.29 Å", "Se2": "2 Au at 2.48 and 2.58 Å (65° apart) and 4 La at 3.27 to 3.49 Å"}, "shortest_distances_of_other_pairs_Å": {"La–La": 3.74}, "lowest_mixture_of_other_formulas": [{"formula": "La4O4Se3", "space_group": "Amm2", "share_of_atoms": 0.688, "formation_energy_eV_per_atom": -3.163, "structure_is_from": "the Materials Project"}, {"formula": "Au", "share_of_atoms": 0.188}, {"formula": "AuSe", "space_group": "C2/m", "share_of_atoms": 0.125, "formation_energy_eV_per_atom": -0.088, "structure_is_from": "the Materials Project"}], "energy_above_that_mixture_meV_per_atom": 92}, "structure": {"cell": {"a": 5.847, "b": 5.878, "c": 10.209, "beta": 92.27}, "sites": [["La", "2a", 0.0077, -0.0013, 0.1185], ["La", "2a", 0.497, 0.0004, 0.8855], ["Au", "2a", 0.2092, 0.2091, 0.6435], ["Au", "2a", 0.3748, 0.5399, 0.484], ["O", "2a", 0.2487, 0.2478, -0.0022], ["O", "2a", 0.2462, 0.7508, -0.0017], ["Se", "2a", 0.0888, 0.4462, 0.308], ["Se", "2a", 0.4983, 0.5192, 0.7192]], "relaxed_in": "r²SCAN+rVV10", "before_relaxation": {"source": "a calculated one from the Open Quantum Materials Database", "space_group": "P2_1", "cell": {"a": 5.957, "b": 5.955, "c": 11.586, "beta": 92.54}, "sites": [["La", "2a", 0.0082, 0.0004, 0.1004], ["La", "2a", 0.4922, 0, 0.8991], ["Au", "2a", 0.0033, 0.0253, 0.7215], ["Au", "2a", 0.3118, 0.2783, 0.5037], ["O", "2a", 0.2494, 0.2496, 0.0014], ["O", "2a", 0.2513, 0.7494, 0], ["Se", "2a", 0.291, 0.2343, 0.2955], ["Se", "2a", 0.298, 0.3197, 0.7116]]}}, "notes_on_the_results": {"notes": ["The crystal's relaxation moved far from the starting structure.", "Through its 4 O and 3 Se, each La shares a face with 1 La, edges with 7 La, and corners with 2 La. That count leaves out Au.", "Another structure of this formula, one from OQMD in space group Cmme, lies 89 meV per atom below the crystal. That structure has a formation energy of −2.183 eV per atom and 20.4 Å³ per atom, and is listed with 8 atoms in its primitive cell. On its own mesh of k-points, that structure's gap is 1.1 eV in r²SCAN+rVV10.", "No moments survive from a start with parallel spins.", "The band gap is direct, at the zone-boundary point k = (0, 0, 0.5). Here k is in the reciprocal axes of the conventional cell."], "on_the_method": {"known_error": "On compounds with a large volume per atom in our tests, it missed measured formation enthalpies by 0.06 eV per atom and volumes by 1.7% on average. Its competing phases and elements may have used any of our builds. Put on one zero, their energies agreed within 0.13 meV per atom in nine of ten, but about one magnetic run in fifty ended in another state."}}, "run_times": {"relaxation_and_ground_state": ["The learned potential PET-MAD, first guess at the structure, which DFT may not use (16 atoms): 20 s on 4 vCPUs (AMD EPYC).", "r²SCAN+rVV10 single point, 2 runs (16 atoms): 19 s (18 k-points) and 39 s (24 k-points, spin-polarised) on 4 vCPUs (AMD EPYC).", "r²SCAN+rVV10 single point (16 atoms, 120 k-points): 18 s on 16 vCPUs (AMD EPYC).", "r²SCAN+rVV10 relaxation, 2 runs (16 atoms): 18 s (36 k-points, 5 steps) and 41 s (24 k-points, 13 steps) on 16 vCPUs (AMD EPYC).", "r²SCAN+rVV10 single point with band energies, 2 runs (16 atoms, 36 k-points): 14 s (bands at 19 k-points) and 27 s (bands at 85 k-points) on 16 vCPUs (AMD EPYC).", "r²SCAN+rVV10+SOC single point with band energies (16 atoms, 18 k-points, bands at 13 k-points): 27 s on 16 vCPUs (AMD EPYC).", "r²SCAN+rVV10+SOC single point with band energies (16 atoms, 18 k-points, with a search for the band edges over many further k-points): 68 s on 16 vCPUs (Intel Xeon).", "Together these used 62 vCPU-minutes."]}}